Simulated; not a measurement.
{"material": "amorphous SiO₂/largely crystalline HfO₂ with an oxide layer of Ge, at 10.9×10¹⁴ cations/cm²", "family": "thinner and thicker dipole layers between amorphous silica and largely crystalline hafnia", "design": {"dopant": "Ge", "codopant": null, "share": 50, "cations": 12}, "added_cations_1e14_per_cm2": {"Ge": 10.88}, "method": "Learned potentials made this structure. NEP89 quenched the two films, and PET-MAD relaxed them, and then, with every mass set to 25 u, melted the middle of the stack at 5000 K, held it at 3200 K for 4.5 ps, cooled it to 1400 K in 9 ps and then to 100 K, and relaxed it. r²SCAN at 500 eV (PAW, Γ point, dipole correction) then relaxed it for up to 12 steps, towards 0.12 eV/Å. Atoms tagged 0 stayed where the potentials put them, and those tagged 2 moved as one body. The undoped stacks' and crystalline oxides' values were calculated beforehand in the DFT code, with the same PAW files. A threshold shift is the vacuum step of a blank, which is the same stack with a layer of HfO₂, less this stack's. The blank's layer has as many cations as this one. What HSE06 adds to the blank is taken from a blank with eight. No cell was tested for whether bonds still join the silica to the hafnia.", "check_against_measurements": "At this dose the method failed its check. With La, Al and Y, mean shifts from the blank were 0.37 V off, where predicting no shift gives 0.29, though the three came out in the measured order. From the stack with no layer, which wasn't the check's zero, they were 0.20 V off. The measured values were interpolated or scaled from other doses, and the other elements and quantities are unchecked at this one. No measured shift was compared for Ge.", "limits": "There is no silicon channel, gate metal or fixed charge, and the layer was put at the interface by hand. The potentials have no explicit long-range electrostatics. PET-MAD's energies favour large dipoles more than r²SCAN's do, so it probably exaggerates differences between layers. The slab's free faces can set its gap. The melt's height is fixed by an assumed volume for each oxide, which the added thickness mostly repeats.", "note": "This is one small glass. Its step scatters from glass to glass by 0.6 to 1.2 V, depending on the layer, so only the mean of many is a prediction. A state's shares are as the DFT code divides it among the atoms, and another division would give other shares.", "zero_of_the_shifts": "The blank only adds HfO₂ to HfO₂, which should shift nothing, yet its vacuum step lies 0.41 ± 0.05 V from that of the stack with no layer, for an unknown cause. So the zero of these shifts is unsure by about that much, and those from the blank were mostly more negative than the measured ones. This layer's mean shift is negative from the blank and positive from the stack with no layer, so the calculation doesn't show which way it moves a threshold.", "threshold_shift_of_all_cells_V": {"mean": -0.323, "standard_error": 0.074, "cells": 127, "mean_from_the_stack_with_no_layer": 0.088}, "r2SCAN": {"vacuum_step_hafnia_less_silica_eV": -0.697, "slab_gap_eV": 3.407, "highest_filled_state_shares": {"O": 0.95, "Si": 0.0, "Hf": 0.05, "Ge": 0.0}, "lowest_empty_state_shares": {"O": 0.59, "Si": 0.05, "Hf": 0.06, "Ge": 0.3}, "threshold_shift_V": -1.187, "largest_force_left_eV_per_angstrom": 0.257, "dopants": {"Ge": {"effective_coordination_number": 4.34, "oxygen_bond_angstrom": 1.794, "share_of_its_oxygens_on_Si": 0.32, "share_of_its_oxygens_on_Hf": 0.56}}, "Si_O_Si_bridges": 41, "oxygens_on_one_Si": 14, "O_O_bonds": 0}, "structure_from_the_learned_potentials": {"cell_angstrom": [10.5, 10.5, 31.0], "elements": "O O O Si O O O Si Si Si O O O O Si O O O O O O O O O O Si Si O O O Si Si O Si O O Si O O O Si Si Si O Si O O Si O O O O O O O O Si O Si O O Si Si O Si O Si Si O Si O O O Hf O O Hf O O Hf O O O Hf O O Hf Hf Hf O O Hf Hf O O O Hf Hf O O O O O O O Hf O Hf Hf Hf O O O O O O O Hf O O Hf O O Hf O Hf O O O Hf Hf O Hf O O O O O O O O Hf Hf O O Ge Ge Ge Ge Ge O O O O O O O O O Ge O Ge O O O O O O Ge O Ge O O O O Ge Ge O O Ge", "tags": "100111011010110110000010100110101110001000001010011100100010110000110111221221111112122221112211212222122111121212221111221121111111212112222121111111111111111111111111111111111111", "positions_angstrom": [[8.324, 10.173, 12.056], [8.244, 7.063, 5.44], [1.873, 1.411, 7.259], [2.132, 4.476, 10.981], [1.998, 7.96, 16.606], [2.086, 6.036, 10.462], [1.326, 9.439, 7.528], [8.05, 6.12, 11.219], [10.196, 2.867, 9.843], [7.905, 9.722, 8.735], [4.9, 4.169, 12.879], [9.821, 8.393, 6.718], [9.439, 5.526, 11.919], [2.084, 4.032, 12.556], [4.308, 3.884, 6.648], [2.464, 1.525, 11.873], [5.875, 3.276, 10.38], [9.495, 9.501, 9.065], [7.973, 9.884, 5.524], [5.726, 4.216, 5.925], [7.394, 2.097, 5.792], [3.8, 10.243, 7.753], [7.188, 2.769, 12.464], [7.485, 3.846, 7.841], [7.702, 6.068, 9.641], [7.238, 3.66, 6.229], [0.405, 1.994, 7.008], [1.114, 3.547, 10.144], [8.192, 6.824, 17.067], [1.698, 5.361, 7.995], [5.801, 8.307, 14.164], [2.68, 9.256, 8.376], [3.608, 4.053, 10.628], [2.191, 10.429, 11.502], [9.739, 1.892, 11.022], [7.784, 0.582, 7.854], [1.443, 4.853, 6.464], [3.001, 4.612, 5.954], [6.848, 5.32, 11.893], [8.394, 4.509, 5.45], [8.338, 4.94, 8.699], [3.43, 1.327, 7.649], [1.965, 6.646, 8.934], [0.536, 7.417, 8.991], [7.32, 9.066, 11.562], [4.382, 4.26, 8.252], [9.142, 4.072, 9.772], [0.031, 8.687, 8.121], [7.431, 8.528, 7.697], [2.429, 9.842, 9.965], [2.468, 7.632, 13.941], [6.165, 8.895, 12.685], [0.649, 3.451, 6.372], [0.347, 5.81, 5.661], [6.947, 9.549, 10.04], [4.195, 2.248, 6.561], [9.213, 5.822, 5.976], [9.158, 5.789, 7.603], [6.151, 3.872, 11.885], [9.852, 1.128, 6.128], [5.409, 6.747, 14.072], [2.416, 2.528, 13.184], [8.248, 0.815, 6.301], [3.086, 7.684, 8.315], [8.273, 8.459, 6.281], [10.147, 2.132, 8.404], [2.972, 9.144, 14.112], [4.471, 3.31, 9.553], [3.798, 1.894, 9.121], [7.825, 2.26, 13.851], [3.117, 9.68, 12.577], [8.11, 7.669, 11.572], [9.165, 1.04, 23.284], [5.241, 9.876, 23.985], [5.138, 9.553, 21.83], [3.967, 2.734, 25.183], [5.44, 6.197, 23.672], [2.301, 1.921, 21.274], [4.759, 6.052, 21.495], [6.115, 4.137, 20.652], [2.83, 7.161, 19.545], [4.624, 9.171, 19.54], [0.335, 4.853, 14.443], [2.861, 7.759, 24.929], [7.787, 2.872, 20.771], [1.073, 4.41, 23.49], [5.334, 2.664, 23.642], [7.794, 0.997, 24.821], [0.403, 6.406, 23.472], [9.492, 7.969, 22.831], [10.407, 3.144, 16.627], [1.078, 0.776, 20.164], [2.62, 4.412, 24.792], [3.422, 9.714, 25.378], [9.004, 3.844, 23.027], [7.164, 6.97, 22.64], [0.002, 2.608, 23.749], [8.542, 0.967, 20.986], [6.04, 8.145, 24.474], [6.889, 5.984, 25.17], [3.827, 4.317, 23.147], [6.355, 4.382, 23.265], [9.925, 5.902, 21.69], [8.755, 9.518, 24.783], [1.166, 8.354, 24.02], [3.229, 8.449, 18.175], [0.706, 2.164, 18.657], [6.61, 8.289, 17.496], [2.923, 4.892, 21.328], [8.016, 7.618, 24.344], [5.979, 3.034, 18.797], [9.163, 2.667, 25.302], [5.021, 1.846, 16.928], [1.49, 2.742, 25.355], [1.591, 6.168, 25.233], [1.145, 0.751, 23.814], [2.511, 9.815, 20.983], [8.474, 7.288, 21.055], [6.596, 0.668, 19.859], [0.512, 5.85, 17.122], [10.252, 9.847, 23.221], [3.894, 7.787, 23.271], [10.333, 10.182, 21.314], [9.458, 4.159, 20.87], [6.178, 0.054, 25.56], [1.612, 6.501, 15.271], [1.306, 4.43, 20.159], [9.426, 0.631, 19.216], [7.091, 8.465, 15.278], [3.488, 8.025, 21.243], [1.107, 4.094, 18.199], [9.66, 7.459, 19.389], [7.927, 4.31, 24.668], [10.284, 7.286, 14.281], [6.458, 0.935, 23.256], [2.09, 6.576, 22.027], [3.106, 5.262, 14.991], [6.688, 2.749, 25.151], [9.319, 6.043, 24.68], [3.844, 0.937, 23.307], [4.046, 6.025, 25.191], [3.975, 0.912, 21.092], [2.72, 1.133, 24.953], [7.816, 9.484, 21.356], [8.07, 2.078, 17.424], [4.175, 2.963, 18.459], [9.757, 1.57, 17.668], [9.593, 6.316, 18.126], [0.909, 9.623, 16.508], [4.705, 5.194, 14.331], [5.157, 2.552, 21.579], [1.956, 10.011, 15.058], [1.668, 9.91, 18.162], [10.253, 2.265, 21.302], [6.585, 10.207, 17.484], [2.932, 3.713, 17.501], [7.662, 5.428, 20.522], [9.864, 8.596, 16.428], [8.085, 6.202, 14.481], [8.779, 7.601, 15.428], [4.163, 4.266, 19.793], [6.272, 9.436, 20.379], [8.68, 3.513, 14.491], [0.628, 10.151, 11.94], [9.136, 1.277, 13.721], [3.757, 1.417, 19.173], [9.554, 4.665, 18.822], [5.538, 4.132, 15.462], [9.534, 5.761, 13.634], [6.586, 1.636, 14.693], [10.38, 3.157, 14.904], [4.526, 9.167, 14.693], [6.953, 8.008, 19.508], [3.67, 2.228, 14.225], [10.378, 0.58, 16.389], [6.578, 1.386, 18.057], [9.727, 0.622, 12.19], [1.06, 2.21, 14.05], [4.829, 7.704, 17.203], [5.108, 2.437, 15.255]]}, "structure_after_r2SCAN": {"cell_angstrom": [10.5, 10.5, 31.0], "elements": "O O O Si O O O Si Si Si O O O O Si O O O O O O O O O O Si Si O O O Si Si O Si O O Si O O O Si Si Si O Si O O Si O O O O O O O O Si O Si O O Si Si O Si O Si Si O Si O O O Hf O O Hf O O Hf O O O Hf O O Hf Hf Hf O O Hf Hf O O O Hf Hf O O O O O O O Hf O Hf Hf Hf O O O O O O O Hf O O Hf O O Hf O Hf O O O Hf Hf O Hf O O O O O O O O Hf Hf O O Ge Ge Ge Ge Ge O O O O O O O O O Ge O Ge O O O O O O Ge O Ge O O O O Ge Ge O O Ge", "tags": "100111011010110110000010100110101110001000001010011100100010110000110111221221111112122221112211212222122111121212221111221121111111212112222121111111111111111111111111111111111111", "positions_angstrom": [[8.718, 9.883, 11.699], [8.244, 7.063, 5.44], [1.873, 1.411, 7.259], [2.147, 4.494, 10.949], [2.058, 8.054, 16.471], [2.109, 6.055, 10.452], [1.326, 9.439, 7.528], [8.05, 6.092, 11.19], [10.208, 2.871, 9.85], [7.905, 9.722, 8.735], [4.968, 4.185, 12.795], [9.821, 8.393, 6.718], [9.552, 5.726, 11.801], [2.103, 4.08, 12.52], [4.308, 3.884, 6.648], [2.553, 1.595, 11.795], [5.892, 3.239, 10.311], [9.495, 9.501, 9.065], [7.973, 9.884, 5.524], [5.726, 4.216, 5.925], [7.394, 2.097, 5.792], [3.8, 10.243, 7.753], [7.102, 2.506, 12.367], [7.485, 3.846, 7.841], [7.674, 6.069, 9.617], [7.238, 3.66, 6.229], [0.405, 1.994, 7.008], [1.125, 3.58, 10.101], [8.219, 6.914, 16.996], [1.698, 5.361, 7.995], [5.86, 8.426, 14.085], [2.68, 9.256, 8.376], [3.623, 4.069, 10.605], [2.3, 10.491, 11.478], [9.813, 1.927, 11.081], [7.784, 0.582, 7.854], [1.443, 4.853, 6.464], [3.001, 4.612, 5.954], [7.078, 5.068, 11.905], [8.394, 4.509, 5.45], [8.338, 4.94, 8.699], [3.43, 1.327, 7.649], [1.965, 6.646, 8.934], [0.536, 7.417, 8.991], [7.349, 9.119, 11.529], [4.382, 4.26, 8.252], [9.137, 4.066, 9.773], [0.031, 8.687, 8.121], [7.431, 8.528, 7.697], [2.45, 9.86, 9.95], [2.439, 7.758, 13.811], [6.284, 9.259, 12.734], [0.649, 3.451, 6.372], [0.347, 5.81, 5.661], [6.915, 9.599, 10.021], [4.195, 2.248, 6.561], [9.213, 5.822, 5.976], [9.158, 5.789, 7.603], [6.203, 3.738, 11.836], [9.852, 1.128, 6.128], [5.501, 6.866, 13.775], [2.428, 2.57, 13.119], [8.248, 0.815, 6.301], [3.086, 7.684, 8.315], [8.273, 8.459, 6.281], [10.147, 2.132, 8.404], [3.025, 9.231, 14.043], [4.474, 3.304, 9.542], [3.798, 1.894, 9.121], [7.809, 2.132, 13.768], [3.284, 9.782, 12.525], [7.772, 7.579, 11.639], [9.138, 1.11, 23.142], [5.214, 9.946, 23.842], [5.129, 9.605, 21.679], [3.941, 2.804, 25.04], [5.414, 6.267, 23.53], [2.267, 1.934, 21.098], [4.736, 6.146, 21.349], [6.117, 4.204, 20.52], [2.871, 7.204, 19.39], [4.686, 9.273, 19.352], [0.369, 4.91, 14.328], [2.834, 7.829, 24.786], [7.768, 2.941, 20.647], [1.046, 4.48, 23.347], [5.308, 2.734, 23.5], [7.768, 1.067, 24.678], [0.376, 6.476, 23.33], [9.467, 8.039, 22.694], [10.381, 3.241, 16.493], [1.076, 0.765, 19.964], [2.594, 4.482, 24.649], [3.395, 9.784, 25.235], [8.977, 3.914, 22.886], [7.144, 7.031, 22.5], [-0.024, 2.678, 23.607], [8.544, 1.05, 20.86], [6.013, 8.215, 24.332], [6.862, 6.054, 25.027], [3.8, 4.387, 23.004], [6.328, 4.452, 23.123], [9.914, 5.966, 21.553], [8.728, 9.588, 24.64], [1.14, 8.424, 23.877], [3.264, 8.533, 18.069], [0.701, 2.239, 18.514], [6.6, 8.359, 17.397], [2.913, 4.962, 21.181], [7.989, 7.688, 24.201], [5.996, 3.118, 18.665], [9.137, 2.737, 25.159], [4.988, 1.95, 16.82], [1.463, 2.812, 25.212], [1.564, 6.238, 25.091], [1.118, 0.821, 23.671], [2.534, 9.845, 20.762], [8.464, 7.362, 20.932], [6.615, 0.75, 19.728], [0.538, 5.95, 17.003], [10.225, 9.917, 23.078], [3.868, 7.857, 23.128], [10.335, 10.25, 21.18], [9.438, 4.223, 20.749], [6.152, 0.124, 25.418], [1.671, 6.6, 15.164], [1.315, 4.485, 20.02], [9.433, 0.69, 19.079], [7.132, 8.498, 15.197], [3.49, 8.056, 21.109], [1.108, 4.154, 18.07], [9.689, 7.537, 19.287], [7.9, 4.38, 24.525], [10.31, 7.384, 14.19], [6.431, 1.005, 23.113], [2.08, 6.646, 21.874], [3.212, 5.43, 14.848], [6.662, 2.819, 25.008], [9.292, 6.113, 24.537], [3.818, 1.007, 23.164], [4.019, 6.095, 25.049], [3.958, 0.983, 20.948], [2.693, 1.203, 24.81], [7.818, 9.573, 21.241], [8.066, 2.131, 17.284], [4.186, 3.058, 18.32], [9.748, 1.639, 17.538], [9.622, 6.389, 18.031], [0.936, 9.721, 16.39], [4.806, 5.313, 14.181], [5.13, 2.623, 21.435], [2.02, 10.126, 14.972], [1.663, 9.994, 18.053], [10.229, 2.342, 21.162], [6.562, 10.283, 17.358], [2.932, 3.813, 17.364], [7.654, 5.502, 20.382], [9.913, 8.669, 16.329], [8.182, 6.188, 14.463], [8.814, 7.649, 15.375], [4.168, 4.35, 19.653], [6.285, 9.523, 20.25], [8.745, 3.406, 14.202], [0.785, 10.211, 12.014], [8.956, 0.988, 13.655], [3.787, 1.51, 19.038], [9.562, 4.737, 18.697], [5.596, 4.254, 15.35], [9.605, 5.874, 13.531], [6.577, 1.694, 14.708], [10.398, 3.224, 14.777], [4.556, 9.192, 14.669], [6.968, 8.081, 19.401], [3.656, 2.326, 14.186], [10.399, 0.672, 16.248], [6.573, 1.46, 17.947], [9.815, 0.583, 12.18], [1.016, 2.22, 13.896], [4.84, 7.731, 17.093], [5.117, 2.566, 15.176]]}, "run_times": ["melt and quench of 2 cells with the learned potential PET-MAD, 64 runs (180 atoms): 3,212 to 9,440 s each on 4 vCPUs (AMD EPYC, Intel Xeon).", "r²SCAN relaxation, 128 runs (180 atoms): 86 to 940 s each on 16 vCPUs (AMD EPYC, Intel Xeon).", "HSE06 single point, 4 runs (180 atoms): 495 to 1,134 s each on 16 vCPUs (AMD EPYC)."]}